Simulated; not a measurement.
{"fragment": "CH4", "formula": "CH4", "face": "RuAl(100)", "about": "Part of a network of reactions for the thermal atomic layer deposition of RuAl on itself. The slab was cut from the crystal at rev-vdW-DF2's lattice (a = 2.993 Å), and is 8.8 Å thick, with its lowest 57% of atoms held and Al outermost. In rev-vdW-DF2 it had the lowest surface energy of 8 endings of 5 low-index faces that aren't polar, each in its smallest cell, at chemical potentials midway between those of the film's equilibria with its two neighbouring solids. In rev-vdW-DF2's tests of this slab with Cl, CO and an adatom, a finer k-mesh than the energies' moved an energy of adsorption by up to 0.02 eV (0.9%), a wider cell (where the site was the same) by 0.02 eV (0.9%), and more held layers by 0.02 eV (1.2%), where the percentages are of those energies' mean size.", "method": "Plane-wave PAW DFT. rev-vdW-DF2 made the structures and vibrations, from starts that learned potentials proposed, and r²SCAN+rVV10, optB88-vdW and RPBE are single points on those structures. optB88-vdW is close kin to rev-vdW-DF2, so their agreement shows little, and RPBE has no dispersion, so it binds large fragments too weakly. A star marks what is adsorbed. Each fragment is alone in its cell on a clean face, where a film that grows is crowded and rough. Energies are electronic, with no zero-point energy unless they say so. The slab is Al48Ru36, with its lowest 48 atoms held, in a cell of 1.07 nm² by 27.5 Å, with a dipole correction. Its k-mesh is 2×2 shifted for structures and 3×3 for energies, which are extrapolated from a Gaussian smearing of 0.2 eV. Each energy had a search for lower electronic states. rev-vdW-DF2's also tested for a magnet, and the other methods have spin only where it found one. Free molecules and solids were relaxed in rev-vdW-DF2 too, in cells and meshes of their own, and each method has one cutoff for them and the slab. Atoms count as bonded within 1.22 times the sum of their covalent radii plus 0.1 Å, and hollows of different stacking aren't told apart. Wavenumbers are with the slab held still, so by the reduced mass the stretch of a bond to one of its atoms is too low, by up to about half where that atom is much the lighter.", "search": "The learned potential PET-MAD relaxed 32 starts, which were made by docking it at random sites. It then tried 16 changes to the lowest. Another learned potential relaxed 96 more starts. DFT relaxed 5 of the proposed structures.", "known_errors": ["Against 9 binding energies of H, O and small molecules on Ru, Rh and Ir, derived from measurements, the mean absolute error was 0.33 eV (29% of the mean size) in rev-vdW-DF2, 0.49 (43%) in r²SCAN+rVV10, 0.33 (29%) in optB88-vdW and 0.29 (25%) in RPBE. In rev-vdW-DF2, all of them were too strong. RPBE's error is mostly that of NH₃ and two alkanes, which it binds too weakly or not at all. In rev-vdW-DF2, 7 differences between them of over 0.2 eV (0.61 on average) were 25% off, and 100% had the right sign. So rev-vdW-DF2 missed our pass mark (0.2 eV and 25%, with differences under 50% off and 85% right in sign). Trends between faces are barely tested. No measured case had a halogen, a precursor or a large ligand, or was on Mo or a compound.", "A random 75 early fragments were searched again, about three times as hard and from another seed. In rev-vdW-DF2 that found a state over 0.1 eV lower (3% of a mean formation energy) in 6 of them, by at most 0.8 eV. The larger ones among them had had about 50 to 65 starts on PET-MAD, where later ones have 112."], "adsorption_energy_eV": {"reaction": "CH4(g) → CH4*", "rev-vdW-DF2": -0.12, "r²SCAN+rVV10": -0.13, "optB88-vdW": -0.15, "RPBE": 0.04, "range": "0.19 eV, 173% of their mean size (0.03 eV without RPBE)", "signs": "differ, but only by RPBE's"}, "desorption": {"about": "Whole, by detailed balance with an ideal gas, assuming that every collision sticks with no barrier, on 15 sites a nm². It may react sooner. The adsorbate's atoms vibrate harmonically on a rigid slab, with imaginary modes and those under 50 cm⁻¹ raised to that, which understates the entropy of what is loosely bound.", "°C": [200, 300, 400], "rev-vdW-DF2_zero_point_change_on_adsorbing_eV": 0.02, "free_energy_of_adsorption_at_10_Pa_eV": {"rev-vdW-DF2": [0.67, 0.82, 0.96], "r²SCAN+rVV10": [0.66, 0.81, 0.95], "optB88-vdW": [0.64, 0.79, 0.93]}, "log10_rate_constant_per_s": {"rev-vdW-DF2": [11.4, 11.4, 11.4], "r²SCAN+rVV10": [11.3, 11.3, 11.3], "optB88-vdW": [11.1, 11.2, 11.2], "range": [0.3, 0.2, 0.2]}, "unbound_at_this_structure_or_too_weakly_bound_for_a_rate_in": ["RPBE"]}, "in_rev-vdW-DF2": {"bonded": "no bond to the slab", "bonds_to_the_slab_Å": "none, and the nearest contact is 3.27 Å", "own_bonds_Å": {"C1–H2": 1.1, "C1–H3": 1.1, "C1–H4": 1.1, "C1–H5": 1.1}, "bader_charge_e": -0.03, "bader_charges_e": {"C1": -0.01, "H2": -0.01, "H3": 0.0, "H4": -0.0, "H5": -0.01}, "work_function_eV": {"clean": 3.36, "with_it": 3.31}, "largest_move_of_a_slab_atom_Å": 0.0, "wavenumbers_cm-1": "38i 18 55 62 78 89 1281 1288 1290 1503 1505 2932 3036 3045 3056", "structure_Å": "C1 0.00 0.00 3.64; H2 0.23 0.96 3.17; H3 0.28 0.05 4.70; H4 -1.07 -0.21 3.55; H5 0.57 -0.80 3.15"}, "run_times": ["a search for a fragment's poses with the learned potential PET-MAD (89 atoms): 87 s on 16 vCPUs (AMD EPYC).", "relaxations with a learned potential, and not DFT (89 atoms): 12 s on one shared H100.", "rev-vdW-DF2 relaxation of a slab, 6 runs (84 to 89 atoms): 28 to 273 s each on 16 vCPUs (AMD EPYC).", "rev-vdW-DF2 single point on a slab, with a search for lower electronic states, 3 runs (84 to 89 atoms): 16 to 339 s each on 16 vCPUs (AMD EPYC).", "r²SCAN+rVV10 single point on a slab, with a search for lower electronic states, 2 runs (84 to 89 atoms): 105 to 159 s each on 16 vCPUs (AMD EPYC).", "optB88-vdW single point on a slab, with a search for lower electronic states, 2 runs (84 to 89 atoms): 30 to 69 s each on 16 vCPUs (AMD EPYC).", "RPBE single point on a slab, with a search for lower electronic states, 2 runs (84 to 89 atoms): 25 to 60 s each on 16 vCPUs (AMD EPYC).", "rev-vdW-DF2 force constants of an adsorbate by finite differences in the DFT code (89 atoms): 504 s on 16 vCPUs (AMD EPYC)."]}